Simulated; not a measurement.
{"step": "CCHCHCC* → CCHCHC* + C*", "covered_by": "O*, 18 in the cell, or 16.9 a nm²", "face": "Rh(211)", "about": "Part of a network of reactions for the thermal atomic layer deposition of Rh on itself. The slab was cut from the crystal at rev-vdW-DF2's lattice (a = 3.811 Å), and is 8.4 Å thick, with its lowest 50% of atoms held. It has (111) terraces three atoms wide, between (100) steps. In rev-vdW-DF2's tests of this slab with Cl, CO and an adatom, a finer k-mesh than the energies' moved an energy of adsorption by up to 0.02 eV (1.3%), a wider cell (where the site was the same) by 0.006 eV (0.4%), and more held layers by 0.03 eV (1.7%), where the percentages are of those energies' mean size. The clean slab has no moment in rev-vdW-DF2, but r²SCAN+rVV10 has a magnetic state that is 2 meV an atom lower, which isn't used.", "method": "Plane-wave PAW DFT in our DFT code. rev-vdW-DF2 made the structures and vibrations, from starts that learned potentials proposed, and r²SCAN+rVV10, optB88-vdW and RPBE are single points on those structures. optB88-vdW is close kin to rev-vdW-DF2, so their agreement shows little. RPBE has no dispersion, so it binds large fragments too weakly, to the slab and to each other. A star marks what is adsorbed. Energies are electronic, with no zero-point energy unless they say so. PET-MAD ran with D3 dispersion. The slab is Rh72, with its lowest 36 atoms held, in a cell of 1.07 nm² by 25 Å, with a dipole correction. Its k-mesh is 2×2 shifted for structures and 3×3 for energies, which are extrapolated from a Gaussian smearing of 0.2 eV. Each energy had a search for lower electronic states. rev-vdW-DF2's also tested for a magnet, and the other methods have spin only where it found one. In a bond or a structure the slab's atoms are marked (s) and the layer's (l), and z is from the slab's highest atom under the layer alone. Atoms count as bonded within 1.22 times the sum of their covalent radii plus 0.1 Å, and hollows of different stacking aren't told apart. Wavenumbers are with the slab held still, so by the reduced mass the stretch of a bond to one of its atoms is too low, by up to about half where that atom is much the lighter. The layer is held still too, so the stretch of a heavy atom's bond to one of its light atoms can be several times too low. The layer's copies are spectators, and whatever the equation names is added to them. Every structure has that same count, which stay whole on the slab but are arranged anew, and its energy is taken against the layer alone, as its own search arranged it, which needn't be the lowest way. What is added can squeeze the spectators into the rest of a small cell, which can cost more than on a wide face at this coverage. Only a metal atom that is added, bare or in a complex, may bond to spectators, and not if one of its ligands is their like. Any other bond to one counts as another species, and so as another step. Whether such a layer would form, or last at a process's temperature, isn't tested here. Each reactant and product is at its lowest found, in a cell of its own with the whole layer.", "the_layer_alone_in_rev-vdW-DF2": {"copies_by_their_bonds": {"O to 4 Rh": 6, "O to 3 Rh": 6, "O to 2 Rh": 6}, "copies_under_a_slab_atom": 5, "it_rebuilds_the_face": "It moves atoms of the slab by up to about 1.6 Å."}, "search": "The learned potential PET-MAD began 18 scans and 40 guesses with the bonds half made, tried tops in 64 further arrangements of the spectators, and refined the lowest. DFT tried 2 of its lowest paths, and a lower one may exist. Moves between sites, of the spectators too, are taken to be faster than the step.", "known_errors": ["Against 15 barriers of small molecules on Ru, Rh, Ir and NiAl, derived from measurements (three are those of functionals that match molecular beams, one of them RPBE), the mean absolute error was 0.41 eV (46% of the mean size) in rev-vdW-DF2, 0.50 (55%) in r²SCAN+rVV10, 0.35 (39%) in optB88-vdW and 0.16 (18%) in RPBE. On average rev-vdW-DF2 put the 7 from the gas 0.56 eV (77%) too low, the 5 splittings on the surface 0.29 eV (31%) too low and the 3 recombinations 0.28 eV (22%) too high. In rev-vdW-DF2, 29 differences between them of over 0.2 eV (0.87 on average) were 58% off, and 86% had the right sign. So rev-vdW-DF2 missed our pass mark (0.2 eV and 25%, with differences under 50% off and 85% right in sign). RPBE met it. Trends between faces are barely tested. No measured case had a halogen, a precursor or a large ligand, or was on Mo or a silicide.", "That check is of clean faces. Among spectators only two values were checked, water's binding among O on Ru and CO's barrier to burning among O on Rh (with 0.44 of a layer, against the measured 0.5), and the mean absolute error was 0.18 eV (20% of the mean size) in rev-vdW-DF2, 0.33 (37%) in r²SCAN+rVV10, 0.18 (21%) in optB88-vdW and 0.27 (30%) in RPBE. These are too few for a pass.", "A lower arrangement may exist. A fragment that is no step's reactant has seldom had such a start.", "Of 161 random states and tops on covered faces, a search twice as long from another seed found one lower by over 0.1 eV for 29 (18%), by 1.12 eV at most, and only a higher one for 25. It found one for 1 of the 2 that had none.", "In 14 random cases with no spin in the narrower cells, VASP's r²SCAN+rVV10 gave the saddles' heights over their two ends within 0.008 eV of this program's on average (1.0% of their mean size), and 0.04 eV at worst."], "outcome": "The top is a saddle that was converged on DFT's forces, with a negative curvature along its mode. DFT relaxations from its two sides gave the structures before and after it. Those could stop at 0.05 eV/Å, so either may be a shelf and no true minimum.", "top_above_the_reactants_eV": {"covered": {"r²SCAN+rVV10": 1.39, "optB88-vdW": 1.57, "RPBE": 1.77}, "clean": {"rev-vdW-DF2": 1.31, "r²SCAN+rVV10": 1.33, "optB88-vdW": 1.4, "RPBE": 1.4}}, "top_above_the_products_eV": {"covered": {"r²SCAN+rVV10": 2.19, "optB88-vdW": 1.9, "RPBE": 2.03}, "clean": {"rev-vdW-DF2": 1.61, "r²SCAN+rVV10": 1.79, "RPBE": 1.61}}, "reaction_energy_eV": {"covered": {"rev-vdW-DF2": -0.5, "r²SCAN+rVV10": -0.8, "optB88-vdW": -0.33, "RPBE": -0.26, "range": "0.54 eV, 114% of their mean size (0.47 eV without RPBE)", "signs": "agree"}, "clean": {"rev-vdW-DF2": -0.3, "r²SCAN+rVV10": -0.46, "optB88-vdW": -0.18, "RPBE": -0.21}}, "rise_of_the_top_from_the_clean_face_eV": {"r²SCAN+rVV10": 2.59, "optB88-vdW": 2.42, "RPBE": 3.2, "signs": "agree"}, "rates": {"about": "By transition-state theory, at kT/h over the highest in free energy of the top and the two sides, with no tunnelling, diffusion or count of equivalent paths. Where two fragments meet, a constant is per site, and is to be multiplied by both coverages. The adsorbate's atoms vibrate harmonically on a rigid slab, with imaginary modes and those under 50 cm⁻¹ raised to that, which understates the entropy of what is loosely bound. They leave out the layer's own vibrations and the entropy of its arrangements.", "°C": [200, 300, 400], "forward": {"rev-vdW-DF2_zero_point_change_to_the_top_eV": -0.06, "rev-vdW-DF2_prefactor_over_the_top_at_300_°C_per_s": "7.3e+12", "log10_rate_constant_per_s": {"rev-vdW-DF2": [-3.3, -0.5, 1.6], "r²SCAN+rVV10": [-1.3, 1.2, 3.0], "optB88-vdW": [-3.3, -0.4, 1.6], "RPBE": [-5.4, -2.2, 0.1], "range": [4.1, 3.4, 2.9], "range_without_RPBE": [2.0, 1.7, 1.4]}}, "backward": {"rev-vdW-DF2_zero_point_change_to_the_top_eV": -0.03, "rev-vdW-DF2_prefactor_over_the_top_at_300_°C_per_s": "9.4e+12", "log10_rate_constant_per_s": {"rev-vdW-DF2": [-8.9, -5.0, -2.3], "r²SCAN+rVV10": [-10.1, -6.1, -3.2], "optB88-vdW": [-7.0, -3.5, -1.0], "RPBE": [-8.3, -4.6, -1.9], "range": [3.1, 2.6, 2.2], "range_without_RPBE": [3.1, 2.6, 2.2]}}}, "in_rev-vdW-DF2": {"apart": {"CCHCHCC*": "C to 3 Rh (×2); C to 1 Rh (×3)", "C*": "C to 4 Rh", "CCHCHC*": "C to 3 Rh (×2); C to 1 Rh (×2)"}, "along_the_path": {"before": {"eV_against_the_top_on_the_structures_mesh": -0.95, "parting_C1–C2_Å": 1.43, "bonded": "C to 3 Rh (×2); C to 2 Rh; C to 1 Rh (×2)"}, "top": {"eV_against_the_top_on_the_structures_mesh": 0.0, "parting_C1–C2_Å": 2.03, "bonded": "C to 3 Rh (×3); C to 1 Rh (×2)"}, "after": {"eV_against_the_top_on_the_structures_mesh": -0.03, "parting_C1–C2_Å": 2.29, "bonded": "C to 3 Rh (×3); C to 1 Rh (×2)"}}, "at_the_top": {"bonds_to_the_slab_Å": {"C1–Rh(s)": [1.9, 1.9, 2.01], "C2–Rh(s)": [1.96, 2.03, 2.13], "C3–Rh(s)": [2.25], "C5–Rh(s)": [2.23], "C7–Rh(s)": [1.94, 1.95, 2.04]}, "own_bonds_Å": {"C2–C3": 1.45, "C3–H4": 1.09, "C3–C5": 1.41, "C5–H6": 1.09, "C5–C7": 1.44}, "bader_charge_e": -0.68, "bader_charges_e": {"C1": -0.34, "C2": -0.3, "C3": -0.01, "H4": 0.14, "C5": -0.04, "H6": 0.14, "C7": -0.27}, "work_function_eV": {"the_layer_alone": 6.74, "with_it": 6.88}, "wavenumbers_cm-1": "122i 273 332 385 412 450 468 469 544 604 747 755 833 909 1060 1105 1145 1309 1327 3057 3078", "to_the_nearest_spectators_Å": ["C3–O(l) 2.54", "C5–O(l) 2.65", "C1–O(l) 2.72"], "structure_Å": "C1 0.00 0.00 -1.04; C2 -1.17 1.61 -1.46; C3 -1.83 1.80 -0.18; H4 -1.34 1.60 0.78; C5 -2.97 2.63 -0.27; H6 -3.39 3.14 0.60; C7 -3.16 3.11 -1.62; Rh(s) -0.31 0.41 -2.99; Rh(s) 1.64 0.90 -1.36; Rh(s) -1.32 -1.24 -0.45; Rh(s) -2.31 2.11 -3.06; Rh(s) 0.07 2.95 -2.16; Rh(s) -3.67 0.51 -0.26; Rh(s) -4.46 3.73 -2.92; Rh(s) -1.95 4.67 -2.15; O(l) -2.41 -0.42 0.90; O(l) -4.78 1.30 1.11; O(l) -0.07 -2.12 0.65"}}, "doubts": ["Some of these results are doubtful; see the notes after them."], "notes_on_the_results": {"doubts": ["CCHCHCC*, with the layer, moves an atom of the slab by about 1.62 Å, so it doesn't simply lie on the face as that was cut.", "CCHCHCC* has a moment, but r²SCAN+rVV10 would make the whole slab a magnet. So that method ran without spin, and its energy includes rev-vdW-DF2's change with spin, of -0.00 eV.", "C*, with the layer, moves an atom of the slab by about 1.48 Å, so it doesn't simply lie on the face as that was cut.", "CCHCHC*, with the layer, moves an atom of the slab by about 1.51 Å, so it doesn't simply lie on the face as that was cut.", "In rev-vdW-DF2 1 of 2 starts of CCHCHC* didn't stay as they were. The lowest of those moved an atom of the surface by 2.2 Å, 0.73 eV below the given state, which may be short-lived.", "The top, with the layer, moves an atom of the slab by about 1.61 Å, so it doesn't simply lie on the face as that was cut.", "The layer itself may not last. In rev-vdW-DF2 a structure of it in which one of the slab's atoms left its site lay 0.18 eV lower, and was set aside.", "In rev-vdW-DF2 the minimum just after the top is shallow, and lies about 2.05 eV above the products' own states. The way on from there wasn't followed, so the barrier may be too low."]}, "run_times": ["a search for a fragment's layers with the learned potential PET-MAD (97 atoms): 5,657 s on 16 vCPUs (AMD EPYC).", "anneals by molecular dynamics, and relaxations with a learned potential, and not DFT (90 atoms): 47 s on one shared H100.", "relaxations with a learned potential, and not DFT (90 atoms): 2 s on one shared H100.", "rev-vdW-DF2 relaxation of a slab in our DFT code, 5 runs (90 atoms): 143 to 613 s each on 16 vCPUs (AMD EPYC, Intel Xeon).", "rev-vdW-DF2 single point on a slab in our DFT code, with a search for lower electronic states, 5 runs (90 to 97 atoms): 31 to 772 s each on 16 vCPUs (AMD EPYC, Intel Xeon).", "a search for a fragment's poses with the learned potential PET-MAD (79 atoms): 786 s on 16 vCPUs (Intel Xeon).", "a search for a step's saddles with the learned potential PET-MAD, 2 runs (79 to 97 atoms): 411 to 1,830 s each on 16 vCPUs (AMD EPYC, Intel Xeon).", "a search for a fragment's poses among spectators with the learned potential PET-MAD (97 atoms): 1,288 s on 16 vCPUs (AMD EPYC).", "rev-vdW-DF2 search for a saddle and its ends in our DFT code, with the learned potential PET-MAD choosing the steps (97 atoms): 1,128 s on 16 vCPUs (AMD EPYC).", "r²SCAN+rVV10 single point on a slab in our DFT code, with a search for lower electronic states, 3 runs (90 to 97 atoms): 200 to 362 s each on 16 vCPUs (AMD EPYC, Intel Xeon).", "optB88-vdW single point on a slab in our DFT code, with a search for lower electronic states, 3 runs (90 to 97 atoms): 51 to 143 s each on 16 vCPUs (AMD EPYC, Intel Xeon).", "RPBE single point on a slab in our DFT code, with a search for lower electronic states, 3 runs (90 to 97 atoms): 51 to 121 s each on 16 vCPUs (AMD EPYC, Intel Xeon).", "rev-vdW-DF2 force constants of an adsorbate by finite differences in our DFT code, 2 runs (97 atoms): 527 to 587 s each on 16 vCPUs (AMD EPYC, Intel Xeon)."]}